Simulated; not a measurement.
{"formula": "NiS2", "space_group": "R-3m", "property": "Bader charges", "method": {"name": "r²SCAN+rVV10, with Bader's analysis of the density", "program": "our DFT code", "known_error": "In our tests on over 100 crystals, our DFT code's and VASP's mean charges of an element differed by 0.01 e in the median, and by about 0.3 e at most, in perchlorates, where our DFT code's match a calculation with all the electrons."}, "notes": ["A Bader charge is not an oxidation state: in a salt it's usually smaller, and in an alloy it also counts how the atoms share the space.", "Our own script averages the atoms' charges, and gives any maximum of the density on a bond between two like atoms of a non-metal or metalloid to those atoms.", "Electrons between the atoms, as in an electride, count as an atom's unless the density has a maximum there."], "caution": "The crystal's structure or ground state is in some doubt; see the notes after the results.", "structure": {"cell": {"a": 3.31, "c": 15.935}, "sites": [["Ni", "3a", 0, 0, 0], ["S", "6c", 0, 0, 0.2593]], "relaxed_in": "r²SCAN+rVV10", "starting_structure": "a calculated one from the Alexandria database"}, "values": {"mean_charges_e": {"Ni": 0.74, "S": -0.37}, "mean_basin_volumes_Å3": {"Ni": 8.9, "S": 20.7}}, "ground_state": {"method": "r²SCAN+rVV10", "program": "our DFT code", "energy_above_hull_meV_per_atom": 122, "magnetic_order": "none"}, "notes_on_the_results": {"notes": ["The remaining notes are on the crystal's structure and ground state.", "The crystal lies 122 meV per atom above another structure of this formula, a measured one (COD 9008392) in space group Pa-3."]}, "run_times": {"this_property": ["Our DFT code, r²SCAN+rVV10 single point with Bader charges (3 atoms, 4,000 k-points): 15 s on 4 vCPUs (Intel Xeon)."]}}